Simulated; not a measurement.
{"material": "amorphous SiO₂/largely crystalline HfO₂ with an oxide layer of 75% Tc and 25% Zr", "family": "dipole layers between amorphous silica and largely crystalline hafnia", "design": {"dopant": "Tc", "codopant": "Zr", "share": 25}, "added_cations_1e14_per_cm2": {"Tc": 5.44, "Zr": 1.81}, "method": "Learned potentials made this structure. NEP89 quenched the two films, and PET-MAD relaxed them, and then, with every mass set to 25 u, melted the middle of the stack at 5000 K, held it at 3200 K for 4.5 ps, cooled it to 1400 K in 9 ps and then to 100 K, and relaxed it. r²SCAN at 500 eV (PAW, Γ point, dipole correction) then relaxed it for up to 12 steps, towards 0.12 eV/Å. Atoms tagged 0 stayed where the potentials put them, and those tagged 2 moved as one body. The undoped stacks' and crystalline oxides' values were calculated beforehand in the DFT code, with the same PAW files. A threshold shift is the vacuum step of a blank, which is the same stack with a layer of HfO₂, less this stack's. In trials with Tc alone, no chain of bonds joined the silica to the hafnia in 8 of 11 cells. The shift of such a cell is that of two separate faces with the oxide between them, and not of a bonded gate stack.", "check_against_measurements": "This method missed its check: for six elements, differences between mean shifts were 0.32 V off, where 0.25 was allowed and predicting no change gives 0.44. That supports a large change's direction, and not its size. The other quantities are unchecked. No measured shift was compared for Tc. No measured shift was compared for Zr.", "limits": "There is no silicon channel, gate metal or fixed charge, and the layer was put at the interface by hand. The potentials have no explicit long-range electrostatics. PET-MAD's energies favour large dipoles more than r²SCAN's do, so it probably exaggerates differences between layers. The slab's free faces can set its gap. The melt's height is fixed by an assumed volume for each oxide, which the added thickness mostly repeats.", "note": "This is one small glass. Its step scatters from glass to glass by 0.6 to 1.2 V, depending on the layer, so only the mean of many is a prediction. A state's shares are as the DFT code divides it among the atoms, and another division would give other shares.", "zero_of_the_shifts": "The blank only adds HfO₂ to HfO₂, which should shift nothing, yet its vacuum step lies 0.26 ± 0.05 V from that of the stack with no layer, for an unknown cause. So the zero of these shifts is unsure by about that much, and those from the blank were mostly more negative than the measured ones. This layer's mean shift is negative from the blank and positive from the stack with no layer, so the calculation doesn't show which way it moves a threshold.", "r2SCAN": {"vacuum_step_hafnia_less_silica_eV": -1.867, "slab_gap_eV": 2.113, "highest_filled_state_shares": {"Si": 0.0, "O": 0.98, "Hf": 0.0, "Zr": 0.0, "Tc": 0.02}, "lowest_empty_state_shares": {"Si": 0.0, "O": 0.49, "Hf": 0.02, "Zr": 0.01, "Tc": 0.48}, "threshold_shift_V": 0.327, "largest_force_left_eV_per_angstrom": 1.104, "dopants": {"Tc": {"effective_coordination_number": 3.89, "oxygen_bond_angstrom": 1.713, "share_of_its_oxygens_on_Si": 0.04, "share_of_its_oxygens_on_Hf": 0.21}, "Zr": {"effective_coordination_number": 4.28, "oxygen_bond_angstrom": 1.99, "share_of_its_oxygens_on_Si": 0.11, "share_of_its_oxygens_on_Hf": 0.22}}, "Si_O_Si_bridges": 47, "oxygens_on_one_Si": 2, "O_O_bonds": 0}, "structure_from_the_learned_potentials": {"cell_angstrom": [10.5, 10.5, 32.0], "elements": "Si O Si O O O O Si Si Si O Si Si O O O O O Si O O O Si Si O O Si O O Si Si O Si O O O O O Si O O Si O O O O O Si Si O O O O Si Si O O O O O O Si Si O O O O Si O Si O O O Hf Hf O Hf Hf O Hf Hf O O O O O O O O O Hf Hf Hf O O O O O O O Hf Hf Hf Hf O O O O Hf O O O Hf O O Hf O O O O O Hf O O O O O Hf O O O O Hf O Hf Hf Hf Hf O O O O O Hf O O O O O O O O O O Zr Tc O Tc O O O Tc O O O O O O O Tc Tc Tc O O O O Zr", "tags": "111110010000110110011101010101100001001110000101001011000001110010111011222111211211211111222111121211121212111112122212112122121112111112111221111111111111111111111111111111111", "positions_angstrom": [[6.302, 6.808, 9.687], [7.382, 9.157, 11.938], [1.716, 4.43, 10.676], [3.322, 1.384, 12.155], [7.126, 0.353, 9.793], [4.228, 0.771, 6.101], [3.615, 0.023, 8.455], [10.034, 6.185, 10.18], [8.544, 1.323, 6.217], [1.654, 8.799, 6.721], [7.317, 7.693, 6.198], [6.32, 3.353, 6.253], [7.658, 4.497, 11.005], [7.149, 3.261, 10.093], [10.498, 6.438, 8.642], [6.744, 5.861, 10.948], [9.07, 4.9, 10.35], [3.289, 8.769, 6.552], [4.272, 9.977, 7.07], [6.554, 8.372, 9.769], [0.636, 0.944, 12.352], [9.765, 9.402, 12.581], [1.027, 1.058, 5.932], [5.802, 3.035, 9.246], [3.034, 5.487, 8.118], [4.763, 2.081, 10.025], [7.544, 6.204, 6.84], [9.298, 7.47, 10.852], [8.376, 9.32, 8.081], [4.763, 1.269, 11.436], [7.338, 2.348, 13.004], [3.107, 3.1, 7.227], [0.102, 6.146, 7.062], [7.594, 2.522, 5.668], [7.888, 10.376, 5.801], [8.529, 1.336, 12.505], [9.104, 5.886, 6.534], [1.35, 9.315, 8.263], [1.842, 1.614, 11.55], [9.593, 0.216, 10.245], [0.849, 5.747, 11.005], [2.081, 4.222, 7.762], [1.308, 1.248, 7.538], [0.946, 4.78, 6.755], [2.177, 1.953, 5.154], [1.5, 3.191, 11.656], [8.712, 1.345, 7.861], [6.483, 9.657, 10.689], [7.343, 9.203, 6.801], [6.665, 4.953, 6.26], [0.001, 10.197, 16.586], [1.139, 9.95, 5.674], [5.058, 10.19, 11.191], [3.974, 5.474, 9.411], [8.544, 0.18, 8.985], [5.803, 9.532, 7.193], [6.145, 2.661, 7.731], [0.892, 7.412, 6.412], [7.179, 6.339, 8.419], [2.95, 7.849, 12.366], [1.402, 3.821, 9.184], [9.7, 0.385, 11.904], [2.012, 0.276, 8.649], [4.918, 3.121, 5.416], [3.25, 4.934, 10.74], [10.025, 1.533, 5.572], [1.817, 0.941, 10.078], [8.722, 8.257, 12.146], [5.181, 4.491, 9.079], [3.613, 2.255, 5.927], [4.686, 6.885, 9.576], [8.377, 7.2, 13.339], [2.205, 9.605, 24.997], [9.211, 7.934, 26.128], [0.472, 5.497, 24.519], [9.139, 4.324, 21.084], [9.193, 2.582, 23.905], [2.242, 1.922, 19.565], [9.22, 4.508, 25.025], [3.877, 5.026, 20.658], [5.674, 7.723, 22.309], [7.461, 6.689, 26.255], [5.665, 4.018, 21.079], [7.546, 0.996, 23.711], [5.709, 1.542, 25.702], [3.825, 8.743, 22.625], [5.603, 6.537, 20.663], [2.982, 8.61, 20.191], [6.553, 5.988, 15.244], [4.034, 3.525, 23.684], [3.952, 0.206, 25.534], [7.453, 0.206, 25.546], [5.708, 7.942, 26.121], [7.743, 6.456, 18.788], [2.04, 6.094, 20.739], [0.686, 8.808, 22.38], [2.47, 3.714, 21.782], [3.963, 9.128, 26.838], [7.426, 8.688, 22.854], [9.211, 1.538, 25.718], [0.24, 0.271, 21.717], [5.71, 2.378, 19.686], [4.118, 0.165, 21.754], [3.972, 5.5, 24.518], [3.932, 6.108, 22.568], [2.21, 1.542, 25.7], [5.224, 8.654, 18.483], [2.2, 7.035, 24.321], [9.146, 2.537, 19.954], [3.796, 1.018, 23.665], [9.227, 1.752, 21.923], [5.677, 1.53, 22.042], [2.257, 2.654, 23.852], [5.722, 4.514, 25.014], [5.768, 9.517, 21.233], [0.45, 0.204, 25.545], [5.702, 7.034, 24.315], [3.961, 6.687, 26.258], [0.166, 0.929, 19.863], [0.457, 9.124, 26.846], [10.112, 5.134, 18.352], [7.374, 0.137, 21.807], [7.451, 9.127, 26.846], [0.656, 3.316, 19.815], [2.22, 4.512, 25.016], [0.462, 6.683, 26.264], [7.471, 3.559, 23.495], [7.476, 5.498, 24.517], [0.419, 3.653, 23.312], [3.641, 6.947, 14.881], [5.81, 2.143, 17.684], [5.71, 9.607, 24.986], [7.247, 5.187, 20.618], [2.761, 8.647, 17.345], [0.724, 4.614, 21.334], [9.216, 7.817, 22.387], [5.749, 2.569, 23.899], [2.207, 7.937, 26.126], [9.09, 9.614, 21.361], [3.725, 6.312, 18.732], [0.493, 1.106, 23.682], [9.214, 7.031, 24.32], [9.205, 9.601, 25.0], [2.228, 7.508, 22.264], [2.191, 0.877, 21.452], [10.331, 7.742, 17.85], [8.726, 9.639, 18.642], [8.369, 7.814, 16.165], [1.818, 3.608, 17.283], [2.71, 4.237, 14.738], [7.466, 3.635, 19.328], [7.671, 0.055, 16.279], [9.705, 6.963, 20.514], [7.039, 2.307, 14.586], [2.411, 0.12, 16.129], [3.677, 8.046, 18.678], [1.051, 6.627, 13.95], [2.408, 7.635, 13.953], [7.705, 3.868, 12.501], [10.487, 4.121, 15.259], [7.576, 6.178, 22.466], [9.491, 6.633, 18.777], [4.283, 0.531, 15.651], [1.963, 9.221, 14.692], [3.746, 3.448, 19.431], [6.249, 8.655, 14.679], [0.398, 6.235, 22.657], [4.2, 0.985, 19.908], [2.246, 0.893, 17.93], [9.061, 0.162, 17.364], [1.5, 3.465, 15.616], [7.359, 7.406, 14.877], [7.426, 1.206, 20.07], [9.176, 1.823, 17.85], [1.535, 1.706, 15.214], [5.924, 1.872, 12.358], [6.031, 1.309, 16.0]]}, "structure_after_r2SCAN": {"cell_angstrom": [10.5, 10.5, 32.0], "elements": "Si O Si O O O O Si Si Si O Si Si O O O O O Si O O O Si Si O O Si O O Si Si O Si O O O O O Si O O Si O O O O O Si Si O O O O Si Si O O O O O O Si Si O O O O Si O Si O O O Hf Hf O Hf Hf O Hf Hf O O O O O O O O O Hf Hf Hf O O O O O O O Hf Hf Hf Hf O O O O Hf O O O Hf O O Hf O O O O O Hf O O O O O Hf O O O O Hf O Hf Hf Hf Hf O O O O O Hf O O O O O O O O O O Zr Tc O Tc O O O Tc O O O O O O O Tc Tc Tc O O O O Zr", "tags": "111110010000110110011101010101100001001110000101001011000001110010111011222111211211211111222111121211121212111112122212112122121112111112111221111111111111111111111111111111111", "positions_angstrom": [[6.321, 6.818, 9.696], [7.424, 9.037, 12.042], [1.735, 4.44, 10.682], [3.399, 1.436, 12.178], [7.198, 0.322, 9.897], [4.228, 0.771, 6.101], [3.615, 0.023, 8.455], [10.063, 6.196, 10.172], [8.544, 1.323, 6.217], [1.654, 8.799, 6.721], [7.317, 7.693, 6.198], [6.32, 3.353, 6.253], [7.706, 4.516, 10.967], [7.198, 3.27, 10.074], [10.498, 6.438, 8.642], [6.771, 5.861, 10.946], [9.098, 4.916, 10.285], [3.289, 8.769, 6.552], [4.272, 9.977, 7.07], [6.559, 8.381, 9.827], [0.732, 0.92, 12.325], [9.836, 9.417, 12.531], [1.027, 1.058, 5.932], [5.838, 3.032, 9.256], [3.034, 5.487, 8.118], [4.887, 2.054, 10.11], [7.544, 6.204, 6.84], [9.334, 7.495, 10.808], [8.376, 9.32, 8.081], [4.888, 1.318, 11.562], [7.539, 2.373, 12.951], [3.107, 3.1, 7.227], [0.102, 6.146, 7.062], [7.594, 2.522, 5.668], [7.888, 10.376, 5.801], [8.615, 1.334, 12.294], [9.104, 5.886, 6.534], [1.35, 9.315, 8.263], [1.93, 1.637, 11.544], [9.699, 0.179, 10.155], [0.85, 5.745, 11.036], [2.081, 4.222, 7.762], [1.308, 1.248, 7.538], [0.946, 4.78, 6.755], [2.177, 1.953, 5.154], [1.538, 3.2, 11.666], [8.712, 1.345, 7.861], [6.55, 9.627, 10.803], [7.343, 9.203, 6.801], [6.665, 4.953, 6.26], [1.566, 10.146, 16.674], [1.139, 9.95, 5.674], [5.182, 10.231, 11.38], [3.986, 5.476, 9.4], [8.544, 0.18, 8.985], [5.803, 9.532, 7.193], [6.145, 2.661, 7.731], [0.892, 7.412, 6.412], [7.179, 6.339, 8.419], [3.733, 7.501, 12.45], [1.41, 3.836, 9.191], [9.815, 0.374, 11.8], [2.012, 0.276, 8.649], [4.918, 3.121, 5.416], [3.258, 4.963, 10.734], [10.025, 1.533, 5.572], [1.885, 0.979, 10.069], [8.826, 8.231, 12.152], [5.176, 4.467, 9.097], [3.613, 2.255, 5.927], [4.712, 6.881, 9.533], [8.723, 7.096, 13.325], [3.903, 9.546, 25.04], [10.909, 7.875, 26.17], [2.17, 5.438, 24.562], [10.84, 4.296, 21.095], [10.892, 2.524, 23.955], [3.912, 1.871, 19.682], [10.918, 4.449, 25.068], [5.56, 4.96, 20.687], [7.366, 7.646, 22.35], [9.16, 6.63, 26.298], [7.301, 3.91, 21.18], [9.242, 0.942, 23.756], [7.407, 1.483, 25.744], [5.524, 8.661, 22.708], [7.269, 6.437, 20.719], [4.603, 8.59, 20.318], [7.337, 5.528, 15.29], [5.728, 3.464, 23.737], [5.65, 0.147, 25.577], [9.151, 0.147, 25.589], [7.406, 7.883, 26.164], [9.338, 6.278, 18.95], [3.735, 6.017, 20.782], [2.372, 8.744, 22.459], [4.158, 3.62, 21.81], [5.662, 9.069, 26.88], [9.117, 8.612, 22.89], [10.91, 1.479, 25.76], [1.918, 0.216, 21.79], [7.384, 2.269, 19.755], [5.783, 0.074, 21.823], [5.67, 5.442, 24.56], [5.605, 6.035, 22.612], [3.908, 1.483, 25.742], [6.723, 8.775, 18.465], [3.898, 6.976, 24.364], [10.838, 2.471, 19.998], [5.5, 0.96, 23.717], [10.931, 1.727, 21.976], [7.359, 1.432, 22.09], [3.957, 2.592, 23.892], [7.42, 4.456, 25.057], [7.441, 9.433, 21.28], [2.149, 0.145, 25.587], [7.4, 6.975, 24.358], [5.659, 6.628, 26.301], [1.833, 0.88, 19.944], [2.155, 9.065, 26.889], [11.827, 5.18, 18.378], [9.049, 0.054, 21.858], [9.149, 9.068, 26.889], [2.348, 3.285, 19.818], [3.919, 4.453, 25.059], [2.16, 6.624, 26.307], [9.164, 3.508, 23.526], [9.174, 5.439, 24.56], [2.117, 3.599, 23.356], [4.618, 6.643, 14.933], [7.45, 1.949, 17.798], [7.408, 9.548, 25.028], [8.891, 5.057, 20.722], [4.174, 8.639, 17.5], [2.418, 4.542, 21.371], [10.926, 7.756, 22.418], [7.442, 2.507, 23.937], [3.906, 7.878, 26.169], [10.78, 9.563, 21.427], [5.369, 6.368, 18.762], [2.168, 1.056, 23.745], [10.912, 6.972, 24.362], [10.903, 9.542, 25.043], [3.913, 7.45, 22.303], [3.866, 0.811, 21.568], [11.556, 7.734, 17.693], [10.115, 9.695, 18.586], [9.455, 7.004, 16.155], [3.478, 4.097, 16.672], [3.596, 4.157, 13.884], [9.113, 3.53, 19.419], [9.331, 0.11, 16.111], [11.459, 7.052, 20.462], [7.664, 2.302, 14.564], [3.789, 0.116, 16.211], [5.223, 8.086, 18.742], [1.881, 6.812, 14.445], [3.417, 7.502, 14.12], [7.838, 3.898, 12.458], [11.65, 3.847, 15.19], [9.273, 6.116, 22.51], [11.048, 6.606, 18.787], [5.687, 0.36, 15.856], [3.415, 9.192, 14.768], [5.411, 3.399, 19.456], [7.136, 8.288, 15.421], [2.082, 6.174, 22.683], [5.838, 0.906, 19.989], [3.802, 1.005, 17.98], [10.598, 0.194, 17.34], [2.811, 3.497, 15.241], [8.146, 6.98, 15.088], [9.118, 1.122, 20.146], [10.772, 1.826, 17.878], [3.019, 1.69, 15.229], [6.016, 1.95, 12.535], [7.437, 1.104, 16.097]]}, "run_times": ["melt and quench of 2 cells with the learned potential PET-MAD, 64 runs (177 atoms): 2,389 to 5,946 s each on 4 vCPUs (AMD EPYC, Intel Xeon).", "r²SCAN relaxation, 128 runs (177 atoms): 175 to 1,146 s each on 16 vCPUs (AMD EPYC, Intel Xeon).", "HSE06 single point, 2 runs (177 atoms): 829 to 1,433 s each on 16 vCPUs (AMD EPYC, Intel Xeon)."]}